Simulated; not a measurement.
{"formula": "Rb2PuCl6", "space_group": "Cmc2_1", "property": "electric field gradients and quadrupole couplings", "method": {"name": "r²SCAN+U (U = 1 eV on Pu)", "program": "dft", "known_error": "In our tests on 74 crystals, none a known magnet or with a U, 83 quadrupole couplings lay typically 10% from the measured ones, but small ones can be far off, and in four salts with nearly degenerate d orbitals Fe's Mössbauer splittings were mostly 1.6 to 3 times too large."}, "notes": ["The gradients are for atoms at rest. Vzz is the tensor's principal value of largest size. A coupling is the size of eQVzz/h, for the isotope's tabulated quadrupole moment Q (Stone, IAEA, INDC(NDS)-0833, 2021). A site's number counts its element's sites in the structure's order.", "Spin–orbit coupling is left out, which can move the gradients at and beside Pu. In our tests it moved some heavy elements' by next to nothing, and Bi's in Bi₂Se₃ by over half.", "The gradients are those of the magnetic state, whose order, uneven filling of the orbitals or slight distortion can give a site a gradient or an asymmetry that the structure's symmetry forbids. Where it makes a site's atoms differ, the largest is given. An NQR line leaves out the hyperfine field of that order, which would split it.", "The remaining notes are on the crystal's structure and ground state.", "r²SCAN+U can choose the wrong magnetic order, or give one to a crystal that really has none."], "caution": "The crystal's structure or ground state is in some doubt; see the notes after the results.", "structure": {"cell": {"a": 7.336, "b": 12.961, "c": 11.817}, "sites": [["Rb", "4a", 0, 0.0021, 0], ["Rb", "4a", 0, 0.3382, 0.2476], ["Pu", "4a", 0, 0.3297, 0.8634], ["Cl", "4a", 0, 0.1642, 0.7389], ["Cl", "4a", 0, 0.488, 0.9986], ["Cl", "8b", 0.2442, 0.076, 0.2516], ["Cl", "8b", 0.244, 0.2387, 0.9877]], "relaxed_in": "r²SCAN+U (U = 1 eV on Pu)", "starting_structure": "a calculated one from the Materials Project"}, "values": {"sites": {"Rb1": {"Vzz_1e21_V_per_m2": -0.49, "asymmetry": 0.73, "isotope": "87Rb", "quadrupole_coupling_size_MHz": 1.57, "highest_NQR_line_MHz": 0.85}, "Rb2": {"Vzz_1e21_V_per_m2": -0.9, "asymmetry": 0.72, "isotope": "87Rb", "quadrupole_coupling_size_MHz": 2.89, "highest_NQR_line_MHz": 1.56}, "Pu": {"Vzz_1e21_V_per_m2": null}, "Cl1": {"Vzz_1e21_V_per_m2": 5.37, "asymmetry": 0.39, "Vzz_axis": "towards a neighbouring Pu", "isotope": "35Cl", "quadrupole_coupling_size_MHz": 10.6, "highest_NQR_line_MHz": 5.44}, "Cl2": {"Vzz_1e21_V_per_m2": 4.08, "asymmetry": 0.18, "Vzz_axis": "at 14° to its shortest bond (to Pu)", "isotope": "35Cl", "quadrupole_coupling_size_MHz": 8.05, "highest_NQR_line_MHz": 4.05}, "Cl3": {"Vzz_1e21_V_per_m2": 4.73, "asymmetry": 0.48, "Vzz_axis": "towards a neighbouring Pu", "isotope": "35Cl", "quadrupole_coupling_size_MHz": 9.34, "highest_NQR_line_MHz": 4.85}, "Cl4": {"Vzz_1e21_V_per_m2": 3.93, "asymmetry": 0.05, "Vzz_axis": "towards a neighbouring Pu", "isotope": "35Cl", "quadrupole_coupling_size_MHz": 7.76, "highest_NQR_line_MHz": 3.88}}}, "ground_state": {"method": "r²SCAN+U", "program": "dft", "energy_above_hull_meV_per_atom": 0, "magnetic_order": "ferromagnetic", "kind_of_order_is_decided_in_this_method": false}, "notes_on_the_results": {"notes": ["In 10²¹ V/m², Vzz comes out as −25.1 (asymmetry 0.30) at Pu. That isn't given as a value, since the f shell may be partly filled, and this calculation can't be relied on for which of its orbitals are filled.", "By Löwdin's projections, Cl1's p orbital along the axis of Vzz holds 1.75 electrons, and the two across it 1.85 each on average; Cl2's p orbital along the axis of Vzz holds 1.75 electrons, and the two across it 1.85 each on average; Cl3's p orbital along the axis of Vzz holds 1.75 electrons, and the two across it 1.85 each on average. These counts move charge from anions to cations, so they compare only between sites with like neighbours, and to about 0.03 electron. In our tests an imbalance of under 0.2 electron followed the gradient poorly.", "The remaining notes are on the crystal's structure and ground state.", "The crystal's relaxation began in space group P6_3mc with 18 atoms in the primitive cell, and didn't keep that symmetry.", "The ground state's moments on plutonium are the spins alone, without the orbital moments that spin–orbit coupling brings. The real moments on plutonium, and their order, may be quite different, or they may vanish.", "The magnetic order is undecided, since the lowest states are too close to rank with confidence. The spins lie 7.3 Å or more apart and hardly couple, so they would be paramagnetic at all but the lowest temperatures.", "The gap depends on the order: in r²SCAN+U and on the same k-points, another state, with opposed spins and no net moment, has a gap that is 0.07 eV wider.", "The electrons with a U may settle in several states, and this is the lowest that a search found in this cell. An order of f orbitals can distort a crystal far more here than it really does."]}, "run_times": {"this_property": ["r²SCAN+U single point with electric field gradients (18 atoms, 128 k-points, spin-polarised): 72 s on 16 vCPUs (AMD EPYC).", "r²SCAN+U single point (18 atoms, 128 k-points, spin-polarised): 94 s on 16 vCPUs (AMD EPYC).", "Together these used 44 vCPU-minutes."]}}